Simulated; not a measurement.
{"property": "migration barrier of a dopant or an impurity", "host": "Ag", "host_structure": "fcc", "guest": "C", "defect": "interstitial C", "definition": "The highest point of the lowest path that was found on which the guest can travel without end in at least one direction, counted from the defect's lowest form (a form is a relaxed local minimum). As for diffusion in equilibrium, the path needn't pass through that form, though a guest that starts there has to get out of it first. The guest may take a host atom's site while that atom stays beside it (within 3.3 Å for the lowest form, unless the path has a lower one, and about 4.7 Å on the way). It leaves out the energy to form the defect, and any trapping at others.", "method": "Plane-wave PAW DFT in our DFT code, on the host's r²SCAN lattice, with the supercell fixed and all atoms free. Forms were relaxed from many starts and joined by climbing-image elastic bands, in r²SCAN at 420 eV, in 108 sites with 2×2×2 k-points. In all it took 9 relaxations and 7 bands in r²SCAN. r²SCAN's barrier is from single points on the deciding structures, at 520 eV with 4×4×4 k-points. It has no spin polarisation. There is no zero-point, thermal, spin–orbit or added dispersion term.", "known_errors": "r²SCAN missed 13 measured barriers of H, C, N and O in elemental metals by 0.18 eV on average (at worst 0.60 too high). No compound was checked. The search can miss a lower form or path. A second one, with other random starts and twice the effort, moved 3 of 97 barriers by over 0.1 eV. VASP, on the same structures, came within 0.02 eV of 18 r²SCAN barriers of closed-shell defects in hosts with a gap, on average, and 0.11 at worst.", "migration_barrier_eV": {"r2SCAN": 0.87}, "r2SCAN_barrier_is_for_travel": "in all three dimensions", "directions": {"about": "These are r²SCAN's as relaxed, and those by extent count from form A. Directions and planes are in the conventional cell, and stand for their equivalents, which together may span more dimensions than one path does. All but the lowest had a lighter search, and so are upper bounds.", "r2SCAN_barriers_by_extent_of_travel_eV": {"in all three dimensions": 0.77}}, "path": {"about": "Structures and energies here are r²SCAN's as relaxed, before the final single points, and energies count from form A. A letter stands for all of a form's copies by symmetry, and a hop may be taken either way. Up to five of the lowest forms are listed, with those on the path. Other atoms than those named may lie well off their sites.", "forms": {"A": {"r2SCAN_energy_eV": 0.0, "is": "C between the sites. Nearest to the guest are 6 Ag at 2.18 Å."}, "B": {"r2SCAN_energy_eV": 0.77, "is": "C between the sites. Nearest to the guest are 4 Ag at 2.05 Å."}}, "hops": [{"hop": 1, "between": ["A", "B"], "largest_moves": "C by 1.8 Å", "r2SCAN_energies_along_it_eV": [0.0, 0.15, 0.5, 0.74, 0.77, 0.77], "is_the_highest": true}], "a_sequence_of_hops_that_repeats": [1, 1], "at_the_highest_saddle": "Nearest to the guest are 4 Ag at 2.04 to 2.09 Å."}, "r2SCAN_as_relaxed_by_sites_in_the_supercell_eV": {"108": 0.77}, "structures": {"about": "The cells are the host's r²SCAN ones. The atoms are those within 4.5 Å of the guest, in Å from it, as r²SCAN relaxed them. The saddle needn't lie beside the lowest form.", "space_group": "Fm-3m (225)", "conventional_cell_ang": [[4.104, 0.0, 0.0], [0.0, 4.104, 0.0], [0.0, 0.0, 4.104]], "supercell_ang": [[0.0, -12.311, 0.0], [-12.311, 0.0, 0.0], [0.0, 0.0, -12.311]], "lowest_form": ["C 0.00 0.00 0.00", "Ag 0.00 2.18 0.00", "Ag 2.18 -0.01 0.00", "Ag 0.00 -0.01 -2.18", "Ag 0.00 -0.01 2.18", "Ag -2.18 0.00 0.00", "Ag 0.00 -2.18 0.00", "Ag 2.07 2.06 -2.07", "Ag 2.06 2.06 2.07", "Ag -2.07 2.06 -2.07", "Ag -2.07 2.06 2.07", "Ag 2.07 -2.08 -2.07", "Ag 2.06 -2.07 2.07", "Ag -2.07 -2.07 -2.07", "Ag -2.07 -2.07 2.07"], "highest_saddle": ["C 0.00 0.00 0.00", "Ag -1.10 1.32 1.10", "Ag 1.32 -1.10 1.10", "Ag -1.10 -1.10 -1.32", "Ag 1.21 1.21 -1.21", "Ag -3.00 -0.94 0.94", "Ag -0.94 -0.94 3.00", "Ag -0.94 -3.00 0.94", "Ag -3.01 1.12 -1.12", "Ag 1.12 1.12 3.01", "Ag 1.12 -3.02 -1.12", "Ag -0.95 3.20 -1.12", "Ag 1.12 3.20 0.95", "Ag 3.20 1.12 0.95", "Ag -0.95 1.12 -3.20", "Ag 1.12 -0.95 -3.20", "Ag 3.20 -0.95 -1.12", "Ag -3.05 1.13 3.05", "Ag -3.05 -3.05 -1.13", "Ag 1.13 -3.05 3.05"]}, "warnings_in_any_run_including_those_set_aside": {"cutoff_below_recommended": "The cutoff of 420 eV is below the recommended 500 eV."}, "run_times": ["a stretch of the search, which is many r²SCAN relaxations and elastic bands, in our DFT code (109 atoms): 6,394 s on 32 vCPUs (AMD EPYC).", "r²SCAN single point, at the higher cutoff and on the finer mesh, in our DFT code, 2 runs (109 atoms): 453 to 461 s each on 16 vCPUs (AMD EPYC)."]}